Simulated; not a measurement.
{"formula": "ScNiSb2", "space_group": "P4/nmm", "property": "electric field gradients and quadrupole couplings", "method": {"name": "r²SCAN", "program": "our DFT code", "known_error": "In our tests on 74 crystals, 83 quadrupole couplings of various elements lay typically 10% from the measured ones, and within 25% four times in five, though small ones can be far off."}, "notes": ["The gradients are for atoms at rest. Vzz is the tensor's principal value of largest size. A coupling is the size of eQVzz/h, for the isotope's tabulated quadrupole moment Q (Stone, IAEA, INDC(NDS)-0833, 2021). A site's number counts its element's sites in the structure's order.", "Spin–orbit coupling is left out, which can move the gradients at and beside Sb. In our tests it moved some heavy elements' by next to nothing, and Bi's in Bi₂Se₃ by over half.", "The gradient at Ni is less sure than the known error says. In our repeats of gradients over 0.3 × 10²¹ V/m² that passed our other checks, our DFT code's and VASP's sizes differed by over a quarter at 17 of 48 sites of Ni and 12 of 44 of Ir, against 4% of all others."], "caution": "Some of these results are doubtful; see the notes after them.", "structure": {"origin_choice": 2, "cell": {"a": 4.26, "c": 8.967}, "sites": [["Sc", "2c", 0.25, 0.25, 0.2382], ["Ni", "2a", 0.75, 0.25, 0], ["Sb", "2b", 0.75, 0.25, 0.5], ["Sb", "2c", 0.25, 0.25, 0.8513]], "relaxed_in": "r²SCAN", "starting_structure": "a calculated one from the Alexandria database"}, "values": {"sites": {"Sc": {"Vzz_1e21_V_per_m2": -1.09, "asymmetry": 0.0, "isotope": "45Sc", "quadrupole_coupling_size_MHz": 5.81, "highest_NQR_line_MHz": 1.24}, "Ni": {"Vzz_1e21_V_per_m2": 1.39, "asymmetry": 0.0, "isotope": "61Ni", "quadrupole_coupling_size_MHz": 5.45, "highest_NQR_line_MHz": 2.73}, "Sb1": {"Vzz_1e21_V_per_m2": -26.5, "asymmetry": 0.0, "Vzz_axis": "along c", "isotope": "121Sb", "quadrupole_coupling_size_MHz": 348, "highest_NQR_line_MHz": 104}, "Sb2": {"Vzz_1e21_V_per_m2": 6.47, "asymmetry": 0.0, "Vzz_axis": "along c", "isotope": "121Sb", "quadrupole_coupling_size_MHz": 84.9, "highest_NQR_line_MHz": 25.5}}}, "ground_state": {"method": "r²SCAN", "program": "our DFT code", "energy_above_hull_meV_per_atom": 159, "magnetic_order": "none"}, "notes_on_the_results": {"notes": ["By Löwdin's projections, Sb1's p orbital along the axis of Vzz holds 1.38 electrons, and the two across it 1.04 each on average; Sb2's p orbital along the axis of Vzz holds 1.23 electrons, and the two across it 1.29 each on average. These counts move charge from anions to cations, so they compare only between sites with like neighbours, and to about 0.03 electron. In our tests such counts followed large changes of a gradient, but not always those of about 10%.", "At Sc and Ni, a coarser mesh of k-points may change the gradient by up to a quarter, or by 0.04 × 10²¹ V/m² where it is small."]}, "run_times": {"this_property": ["Our DFT code, r²SCAN single point with electric field gradients (8 atoms, 2,352 k-points): 41 s on 16 vCPUs (Intel Xeon).", "Our DFT code, r²SCAN single point with electric field gradients (8 atoms, 1,152 k-points): 46 s on 4 vCPUs (Intel Xeon).", "Our DFT code, r²SCAN single point (8 atoms, 512 k-points): 27 s on 4 vCPUs (Intel Xeon).", "Together these used 16 vCPU-minutes."]}}